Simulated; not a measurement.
{"formula": "Mg3In2S6", "space_group": "R3", "property": "lattice thermal conductivity", "of": {"temperature_K": 300}, "method": {"name": "the phonons' Boltzmann equation with three-phonon, four-phonon and isotope scattering, and wave-like tunnelling between branches, on forces from r²SCAN+rVV10", "program": "The DFT code, phono3py 4.13 and FourPhonon 1.3, with our own scripts for the force constants", "known_error": "In our test of r²SCAN near 300 K on 44 crystals that are bonded in three dimensions, it lay typically 13% above single crystals' measured values and 50% above polycrystals', and one in ten was off by a factor of 2."}, "notes": ["The crystal is taken as perfectly ordered, and any mixing of its elements on one kind of site, as in a solid solution, would usually lower the conductivity, and greatly if their masses differ widely.", "The conductivity is a mean over directions, for the perfect lattice as it is at 0 K, whether or not that survives to this temperature.", "The force constants were fitted to the forces in 128 randomly displaced supercells, with Born charges found by perturbation theory with r²SCAN.", "The strongest bonds set the cubic forces' share, which says little of a loosely held atom.", "The carriers' medians are weighted by the heat that each mode carries, and that of the free path needn't be the product of the other two. These medians follow whichever modes still carry the heat, so more scattering can raise them.", "Branches are counted from the lowest at each wavevector.", "The phonons' mesh has 729 wavevectors, and a listed mode's share of the heat is that of all its equivalent wavevectors together. The modes nearest Γ also stand for the longer waves that the mesh misses, so their shares, and those of the lowest frequencies, depend on the mesh.", "Tunnelling between branches is in the conductivity, and is left out of the shares of the heat and of the medians.", "An element's sites are numbered in the order in which the structure lists them.", "Wavevectors q are in the reciprocal axes of the conventional cell.", "The remaining notes are on the crystal's structure and ground state.", "The gap in r²SCAN+rVV10 is typically 20 to 30% too narrow, by our tests."], "values": {"conductivity_W_per_m_K": 4.0, "conductivity_by_axis_W_per_m_K": {"a": 3.8, "b": 3.8, "c": 4.4}, "isotopically_pure_conductivity_W_per_m_K": 4.0, "conductivity_in_100_nm_grains_W_per_m_K": 2.3, "frequency_below_which_heat_is_carried_in_100_nm_grains_cm-1": {"50%": 49, "90%": 156}, "percent_of_heat_by_the_lowest_three_branches_in_100_nm_grains": 61, "lattice_thermal_diffusivity_mm2_per_s": 2.7, "isochoric_heat_capacity_MJ_per_m3_K": 1.51, "heat_carriers": {"median_free_path_nm": 63, "median_speed_km_per_s": 2.2, "median_lifetime_ps": 31, "percent_of_heat_capacity_that_carries_half_the_heat": 0.76}, "frequency_below_which_heat_is_carried_cm-1": {"50%": 35, "90%": 127}, "percent_of_heat_by_frequency_cm-1": {"0 to 20": 21, "20 to 40": 37, "40 to 60": 18, "60 to 80": 8, "80 to 100": 4, "100 to 120": 2, "120 to 140": 2, "140 to 160": 4, "160 to 180": 1, "over 180": 5}, "percent_of_heat_by_branch": {"1": 28, "2": 29, "3": 20, "4": 3, "5": 3, "6": 3, "7 to 33": 15}, "modes_that_carry_the_most_heat": [{"branch": 2, "at": "q = (1/9, 0, 0)", "equivalent_wavevectors": 6, "frequency_cm-1": 16, "speed_km_per_s": 2.5, "lifetime_ps": 180, "percent_of_heat": 6.8}, {"branch": 1, "at": "q = (1/9, 0, 0)", "equivalent_wavevectors": 6, "frequency_cm-1": 13, "speed_km_per_s": 2.2, "lifetime_ps": 180, "percent_of_heat": 5.1}, {"branch": 3, "at": "q = (1/9, 0, 0)", "equivalent_wavevectors": 6, "frequency_cm-1": 26, "speed_km_per_s": 3.8, "lifetime_ps": 49, "percent_of_heat": 4.1}, {"branch": 3, "at": "q = (0, 0, 1/3)", "equivalent_wavevectors": 2, "frequency_cm-1": 29, "speed_km_per_s": 4.9, "lifetime_ps": 61, "percent_of_heat": 3.0}, {"branch": 1, "at": "q = (1/9, 0, 1/3)", "equivalent_wavevectors": 6, "frequency_cm-1": 19, "speed_km_per_s": 2.2, "lifetime_ps": 94, "percent_of_heat": 2.4}, {"branch": 3, "at": "q = (0, 1/9, 1/3)", "equivalent_wavevectors": 6, "frequency_cm-1": 36, "speed_km_per_s": 3.7, "lifetime_ps": 33, "percent_of_heat": 2.3}, {"branch": 3, "at": "q = (1/9, 0, 1/3)", "equivalent_wavevectors": 6, "frequency_cm-1": 35, "speed_km_per_s": 3.7, "lifetime_ps": 33, "percent_of_heat": 2.3}, {"branch": 2, "at": "q = (0, 0, 1/3)", "equivalent_wavevectors": 2, "frequency_cm-1": 13, "speed_km_per_s": 2.2, "lifetime_ps": 220, "percent_of_heat": 2.2}], "heat_capacity_weighted_anharmonic_linewidth_percent_of_frequency": 1.4, "cubic_forces_at_classical_thermal_displacements_percent_of_harmonic": 21, "four_phonon_percent_of_heat_carrying_phonons_scattering": 8, "tunnelling_percent_of_conductivity": 3}, "structure": {"cell": {"a": 6.942, "c": 19.256}, "sites": [["Mg", "9b", 0.0017, 0.321, 0], ["In", "3a", 0, 0, 0.1631], ["In", "3a", 0, 0, 0.5002], ["S", "3a", 0, 0, 0.294], ["S", "3a", 0, 0, 0.6294], ["S", "3a", 0, 0, 0.9594], ["S", "9b", 0.0149, 0.3456, 0.4613]], "relaxed_in": "r²SCAN+rVV10", "starting_structure": "a calculated one, made by putting other elements into a structure from the Materials Project or the Crystallography Open Database and relaxing it with the learned potential PET-OMat"}, "ground_state": {"method": "r²SCAN+rVV10", "program": "dft", "energy_above_hull_meV_per_atom": 78, "magnetic_order": "none"}, "notes_on_the_results": {"notes": ["The conductivity would be 9% higher without four-phonon scattering, and 2% lower in the relaxation-time approximation.", "Our own correction for the longest sound waves, which phono3py's mesh samples poorly, gives 15% of the conductivity.", "The grains' walls are taken to scatter every phonon. The conductivity in grains includes 0.12 W/(m K) of tunnelling, which was calculated again with the walls' scattering added to the modes' widths.", "By the fitted force constants, the lowest optical mode at Γ is 60 cm⁻¹, moving the atoms mostly along c, with 61% of its kinetic energy on In (48% on In1 and 13% on In2) and 33% on S (19% on S3); and the lowest mode of the waves that double the cell, at q = (0, 0, 3/2), is 44 cm⁻¹, moving the atoms mostly perpendicular to c, with 70% of its kinetic energy on In (36% on In2 and 34% on In1) and 28% on S (26% on S4). A mode can be low because its atoms are heavy, so these shares needn't show which atom is held most loosely.", "A separate calculation of its harmonic spectrum, by frozen waves, found no imaginary mode at its own wavevectors."]}, "run_times": {"this_property": ["Drawing of randomly displaced supercells: 2 s on 4 vCPUs (AMD EPYC).", "r²SCAN+rVV10 single point, 132 runs: from 6 s (33 atoms, 9 k-points) to 20 s (55 atoms, 2×2×2 k-mesh) on 16 vCPUs (AMD EPYC), summing to 24 min.", "r²SCAN DFPT permittivity and Born charges with their ground state (11 atoms, 4×4×4 k-mesh, further k-points of its own for the field's response): 25 s on 16 vCPUs (AMD EPYC).", "phono3py and FourPhonon, phonon Boltzmann transport with three-phonon scattering and randomly sampled four-phonon processes, after a fit of force constants to given forces (11 atoms, 729 three-phonon q-points): 3.7 min on 16 vCPUs (AMD EPYC).", "Together these used 7.4 vCPU-hours."]}}